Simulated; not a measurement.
{"formula": "Cs2NaBi", "space_group": "P6_3/mmc", "property": "effective masses", "method": {"name": "r²SCAN+rVV10 without spin–orbit coupling or phonons, as the bare bands' conductivity masses, averaged over each edge's carriers at 300 K", "program": "The DFT code and BoltzTraP2 26.3.1", "known_error": "In our tests on two lead chalcogenides, of whose gaps spin–orbit coupling takes much, masses without it were about four times the measured ones or more."}, "notes": ["A carrier's mass is the harmonic mean over directions.", "The distance to the next band is the least at one k-point, among the states within 0.1 eV of the edge.", "Spin–orbit coupling splits a degenerate valence top, and can make the holes' density-of-states mass lighter.", "The remaining notes are on the crystal's structure and ground state.", "The ground state's two gaps alone don't show whether spin–orbit coupling has inverted the bands.", "Without spin–orbit coupling, the gap in r²SCAN+rVV10 of a compound of Pb, Bi or Po can be far wider than the real one, as it is in PbTe and Bi₂Te₃.", "With spin–orbit coupling a gap in r²SCAN+rVV10 is usually too narrow, unless the bands are inverted, so it needn't be nearer the real one than the gap without."], "caution": "Some of these results are doubtful; see the notes after them.", "values": {"electron_mass_mₑ": 0.16, "electron_masses_by_direction_mₑ": {"in the ab plane": 0.14, "along c": 0.21}, "electron_density_of_states_mass_mₑ": 0.15, "effective_density_of_conduction_states_at_300_K_per_cm3": 1.5e+18, "conduction_bottom_at": "Γ", "distance_to_the_next_conduction_band_eV": 1.41, "hole_mass_mₑ": 2.8, "hole_masses_by_direction_mₑ": {"in the ab plane": 2.9, "along c": 2.5}, "hole_density_of_states_mass_mₑ": 7.7, "effective_density_of_valence_states_at_300_K_per_cm3": 5.4e+20, "valence_top_at": "Γ", "distance_to_the_next_valence_band_eV": 0.0}, "structure": {"cell": {"a": 5.862, "c": 12.492}, "sites": [["Cs", "4f", "1/3", "2/3", 0.5855], ["Na", "2b", 0, 0, 0.25], ["Bi", "2c", "1/3", "2/3", 0.25]], "relaxed_in": "r²SCAN+rVV10", "starting_structure": "a calculated one from the Open Quantum Materials Database"}, "ground_state": {"method": "r²SCAN+rVV10", "program": "dft", "energy_above_hull_meV_per_atom": 0, "magnetic_order": "none"}, "notes_on_the_results": {"notes": ["Spin–orbit coupling, which is left out, takes much of HSE06's gap, so the real masses may be far from these, and even several times lighter.", "Two bands meet at the valence top, to within 5 meV.", "Spin–orbit coupling may invert these bands, which would make these masses false."]}, "run_times": {"this_property": ["r²SCAN+rVV10 single point with band energies, 3 runs (8 atoms, 81 k-points): from 9 s (bands at 23 k-points) to 22 s (bands at 1 k-point) on 4 vCPUs (Intel Xeon), summing to 44 s.", "r²SCAN+rVV10 single point with band energies, 4 runs (8 atoms, 81 k-points): from 14 s (bands at 320 k-points) to 16 s (bands at 130 k-points) on 16 vCPUs, summing to 59 s.", "BoltzTraP2, band interpolation and Boltzmann transport (8 atoms, 6 bands, 271 irreducible k-points): 15 s on 4 vCPUs (AMD EPYC).", "Together these used 20 vCPU-minutes."]}}